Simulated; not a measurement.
{"subject": "Diffusion of one Ag adatom at an A step (with a square microfacet) of Os(0001)", "series": ["Adatoms at an A step (with a square microfacet) of Os(0001), in which the adatom changes", "Ag adatoms at an A step (with a square microfacet) of metals' close-packed faces, in which the substrate's metal changes"], "substrate": "The cell has Os₁₀₈ and one adatom, in 8.19 × 19.40 Å at 90°, and is 24.6 Å high. It was cut from the hcp crystal (a = 2.731 Å in r²SCAN+rVV10, and r²SCAN+rVV10's c/a of 1.578), with close-packed rows along x, and its lowest 54 atoms are held. The slab is the vicinal (1 0 -1 8) face, whose straight steps have no kinks and lie only four or five rows apart. The clean slab was relaxed in each semilocal method, also from one random shake, which found nothing lower by over 0.02 eV. No other reconstruction was tried, whatever the real face does.", "method": {"r²SCAN+rVV10": "Plane-wave PAW in the DFT code, with a cutoff of 570 eV (the middle of a smooth one), 4 × 2 k-points shifted off Γ, Gaussian smearing of 0.15 eV extrapolated to zero, and a dipole correction. Sites and saddles were run without spin, unless a test of each found a lower magnetic state. Each site and saddle is converged to 0.03 eV/Å on DFT's own forces, and each saddle's DFT curvature along its path is negative or nearly zero, unless a doubt says otherwise. Forces had an SCF tolerance of 1e-6 eV an atom, which is looser than the default. Each energy had the default, and the program's search for lower electronic states.", "PBEsol": "Converged in the same way at its own lattice constant (-0.1%), with a cutoff of 420 eV. Its points began at r²SCAN+rVV10's, and it had no search of its own for other sites or paths.", "RPBE": "Converged in the same way at its own lattice constant (+1.2%), with a cutoff of 420 eV. Its points began at r²SCAN+rVV10's, and it had no search of its own for other sites or paths.", "search": "The learned potential PET-MAD-S v1.6.0, corrected to this case's 33 r²SCAN+rVV10 points, proposed the structures. From 18 unlike places it found 6 sites and traced 3 paths between sites, and 3 exchanges with one surface atom, of which DFT followed the lowest if it came within about 0.6 eV of the hops. Every energy here is DFT's, but which sites a saddle joins, and the stability of each point in other directions, rest on that corrected potential. An exchange that DFT didn't follow can still end far below the adatom's lowest site.", "left_out": "The energies have no zero-point or thermal part, and no spin–orbit coupling. The cell is neutral, and the surface has no defects but those named."}, "known_errors": ["Against 5 measured barriers along steps, r²SCAN+rVV10's median error is 35% (0.27 eV), and against 10 measured Ehrlich–Schwoebel barriers it is 0.15 eV (120% of their mean size), with 0.68 eV the worst. PBEsol's are 39% and 136%, and RPBE's 30% and 98%. Always guessing the median measured value would err by 18% and 0.05 eV (44%), so both miss our marks. It was noticed afterwards that one measured descent probably counts from a trap at the step's brink. Counted so, r²SCAN+rVV10's median error falls to 0.10 eV (85%), which still misses. Real steps have kinks, at which descent can be easier. On flat faces, mostly of metals, r²SCAN+rVV10's barriers have a median error of 26% against 87 measurements, which misses our mark of 20%.", "Against 26 measured adsorption energies of metal atoms, nearly all on metals, r²SCAN+rVV10's median error is 26% (0.53 eV; always guessing the measured median gives 15%), and it binds too strongly in 21. That misses our mark of 10%.", "A harder search from other starts, begun on another potential, was made for 7 random cases of this sort (1 slower one had not ended, and may do worse). It changed none of 27 barriers by over 0.03 eV, and 1 more had a value in only one of the searches. Rearranged structures are only met by chance, and it met one over 0.1 eV below the usual search's lowest in none of those cases.", "In 4 random cases at steps, one more layer with a finer k-mesh and more vacuum changed barriers by a mean of 0.02 eV (4% of their mean size) and at most 0.05 eV, and adsorption energies by a mean of 0.01 eV (1% or less of their mean size) and at most 0.01 eV. It changed one case's Ehrlich–Schwoebel barriers by more, from +0.09 to -0.06 eV by a hop, and from -0.07 to -0.16 by exchange. Wider terraces weren't tried. "], "meanings": "An adsorption energy is from the clean slab and the free atom, and is negative where the atom binds. The terrace's hop runs along the step, between the first and second rows behind the edge's own. A barrier for descending counts from the lowest site at the brink, or from the terrace's if the brink has none. An Ehrlich–Schwoebel barrier is the descent's saddle less that of the terrace's hop. In an exchange the adatom takes the place of an atom of the edge, and pushes it out to the step's foot. Exchange on the terrace and along the foot isn't covered, though on some (100) faces it is the terrace's easier move.", "energies_eV": {"barrier for hopping on the terrace": {"r²SCAN+rVV10": 0.099, "PBEsol": 0.104, "RPBE": 0.083}, "barrier for hopping along the step's foot": {"r²SCAN+rVV10": 0.372, "PBEsol": 0.411, "RPBE": 0.296}, "barrier for descending by a hop": {"r²SCAN+rVV10": 0.203, "PBEsol": 0.213, "RPBE": 0.11}, "energy at the step's foot, from the terrace": {"r²SCAN+rVV10": -0.766, "RPBE": -0.552}, "adsorption energy at the step's foot": {"r²SCAN+rVV10": -3.761, "PBEsol": -3.706, "RPBE": -2.668}}, "agreement_between_methods": ["The barrier for hopping along the step's foot spans 0.115 eV among these 3 methods, or 32% of their mean size.", "They disagree on the sign of the Ehrlich–Schwoebel barrier, by a hop.", "The adsorption energy at the step's foot spans 1.093 eV among these 3 methods, or 32% of their mean size."], "rates_per_second": {"about": "At 25, 100, 250 and 400 °C, for crossing one copy of that saddle from the site that its barrier counts from, by transition-state theory with no tunnelling or recrossing. Every method takes r²SCAN+rVV10's prefactors, which treat the adatom alone, on a held slab, as a quantum harmonic oscillator. The prefactors haven't been checked against measurements, and an error of 0.1 eV in a barrier changes a rate 49-fold at 25 °C and 5.6-fold at 400 °C.", "hopping on the terrace": {"prefactor": "1.2e12, 1.2e12, 1.2e12, 1.2e12 (from vibrations of 1.5, 1.6 and 4.3 THz at the site, and 2.1 and 4.3 THz across the saddle)", "note": "The barrier is under 3 kT from 100 °C in RPBE, and from 250 °C in r²SCAN+rVV10 and PBEsol. The motion is then no longer by separate hops, and the rate is only a scale.", "r²SCAN+rVV10": "2.4e10, 5.3e10, 1.3e11, 2.1e11", "PBEsol": "2.0e10, 4.5e10, 1.1e11, 1.9e11", "RPBE": "4.6e10, 8.7e10, 1.8e11, 2.8e11", "fastest_over_slowest": "2.3, 1.9, 1.6, 1.4"}, "hopping along the step's foot": {"prefactor": "3.3e12, 3.3e12, 3.3e12, 3.3e12 (from vibrations of 2.3, 3.0 and 4.0 THz at the site, and 1.9 and 4.3 THz across the saddle)", "r²SCAN+rVV10": "1.7e6, 3.1e7, 8.6e8, 5.4e9", "PBEsol": "3.8e5, 9.3e6, 3.6e8, 2.8e9", "RPBE": "3.3e7, 3.3e8, 4.7e9, 2.0e10", "fastest_over_slowest": "88, 36, 13, 7.3"}, "descending by a hop": {"prefactor": "1.3e12, 1.3e12, 1.2e12, 1.2e12 (from vibrations of 1.5, 1.7 and 4.3 THz at the site, and 2.1 and 4.3 THz across the saddle)", "note": "The barrier is under 3 kT from 250 °C in RPBE. The motion is then no longer by separate hops, and the rate is only a scale.", "r²SCAN+rVV10": "4.6e8, 2.3e9, 1.4e10, 3.8e10", "PBEsol": "3.1e8, 1.7e9, 1.1e10, 3.2e10", "RPBE": "1.7e10, 4.1e10, 1.1e11, 1.9e11", "fastest_over_slowest": "55, 25, 9.8, 5.9"}}, "sites_and_saddles_in_r²SCAN+rVV10": {"terrace site": {"nearest_neighbours_A": "2 Os at 2.75, 1 Os at 2.78", "distance_beyond_the_edge's_row_A": -3.82, "height_over_the_edge's_row_A": 2.27, "most_displaced_atom_of_the_slab": "Os, by 0.03 Å", "adatom's_Bader_charge_e": 0.12, "adatom's_Hirshfeld_moment_muB": 0.0, "cell's_moment_muB": 1.47, "change_in_the_work_function_eV": -0.35, "atoms_around_the_adatom_A": "Ag 0.00 0.00 0.00; Os -1.38 -0.28 -2.36; Os 1.38 -0.28 -2.36; Os 0.00 2.09 -1.83; Os 0.00 -2.54 -2.88; Os 2.73 2.07 -1.84; Os -2.73 2.07 -1.84"}, "saddle on the terrace": {"energy_over_the_terrace_site_eV": 0.099, "nearest_neighbours_A": "1 Os at 2.67, 1 Os at 2.69", "distance_beyond_the_edge's_row_A": -3.39, "height_over_the_edge's_row_A": 2.3, "most_displaced_atom_of_the_slab": "Os, by 0.04 Å", "adatom's_Bader_charge_e": 0.13, "adatom's_Hirshfeld_moment_muB": 0.0, "cell's_moment_muB": 1.57, "change_in_the_work_function_eV": -0.36, "adatom's_rough_share_of_the_motion_along_the_path": 1.0, "atoms_around_the_adatom_A": "Ag 0.00 0.00 0.00; Os -0.67 -0.70 -2.49; Os 0.73 1.69 -1.96; Os -2.01 1.65 -1.95; Os 2.08 -0.68 -2.47; Os -0.65 3.84 -1.49"}, "site at the brink": {"energy_over_the_terrace_site_eV": -0.01, "nearest_neighbours_A": "1 Os at 2.73, 2 Os at 2.75", "distance_beyond_the_edge's_row_A": -0.7, "height_over_the_edge's_row_A": 2.27, "most_displaced_atom_of_the_slab": "Os, by 0.02 Å", "adatom's_Bader_charge_e": 0.06, "adatom's_Hirshfeld_moment_muB": 0.0, "change_in_the_work_function_eV": -0.38, "atoms_around_the_adatom_A": "Ag 0.00 0.00 0.00; Os 0.00 -0.99 -2.55; Os 1.37 1.21 -2.06; Os -1.37 1.21 -2.06; Os 2.74 -0.97 -2.54; Os -2.74 -0.97 -2.54"}, "saddle of the descent by a hop": {"energy_over_the_terrace_site_eV": 0.192, "nearest_neighbours_A": "2 Os at 2.67", "distance_beyond_the_edge's_row_A": 0.7, "height_over_the_edge's_row_A": 2.21, "most_displaced_atom_of_the_slab": "Os, by 0.02 Å", "adatom's_Bader_charge_e": 0.03, "adatom's_Hirshfeld_moment_muB": 0.0, "change_in_the_work_function_eV": -0.35, "adatom's_rough_share_of_the_motion_along_the_path": 0.99, "atoms_around_the_adatom_A": "Ag 0.00 0.00 0.00; Os -1.37 -0.21 -2.29; Os 1.37 -0.21 -2.29; Os 0.00 -2.36 -2.78; Os 0.00 -0.36 -4.45; Os -2.73 -2.35 -2.78; Os 2.73 -2.35 -2.78; Os -1.36 1.96 -3.92; Os 1.37 1.96 -3.92"}, "site at the step's foot": {"energy_over_the_terrace_site_eV": -0.766, "nearest_neighbours_A": "2 Os at 2.78, 2 Os at 2.82, 1 Os at 2.87", "distance_beyond_the_edge's_row_A": 2.44, "height_over_the_edge's_row_A": 0.25, "most_displaced_atom_of_the_slab": "Os, by 0.03 Å", "adatom's_Bader_charge_e": 0.06, "adatom's_Hirshfeld_moment_muB": 0.0, "change_in_the_work_function_eV": -0.1, "atoms_around_the_adatom_A": "Ag 0.00 0.00 0.00; Os -1.38 -0.16 -2.41; Os 1.38 -0.16 -2.41; Os -1.36 -2.35 -0.77; Os 1.36 -2.35 -0.77; Os 0.00 2.12 -1.94; Os 0.00 -2.50 -2.93; Os -2.73 2.11 -1.95; Os 2.73 2.11 -1.95"}, "saddle along the step's foot": {"energy_over_the_terrace_site_eV": -0.394, "nearest_neighbours_A": "1 Os at 2.62, 1 Os at 2.85, 2 Os at 3.00", "distance_beyond_the_edge's_row_A": 2.84, "height_over_the_edge's_row_A": 0.28, "most_displaced_atom_of_the_slab": "Os, by 0.06 Å", "adatom's_Bader_charge_e": 0.11, "adatom's_Hirshfeld_moment_muB": 0.0, "change_in_the_work_function_eV": -0.17, "adatom's_rough_share_of_the_motion_along_the_path": 1.0, "atoms_around_the_adatom_A": "Ag 0.00 0.00 0.00; Os 0.00 -0.56 -2.56; Os 0.00 -2.71 -0.89; Os 1.36 1.72 -2.05; Os -1.36 1.72 -2.05; Os 2.73 -0.55 -2.52; Os -2.73 -0.55 -2.52; Os 2.73 -2.70 -0.89; Os -2.73 -2.70 -0.89"}}, "clean_surface": {"work_function_eV": {"r²SCAN+rVV10": 5.12, "PBEsol": 5.11, "RPBE": 4.85}}, "free_atom": {"moment_muB": {"r²SCAN+rVV10": 1.0, "PBEsol": 1.0, "RPBE": 1.0}}, "run_times": ["r²SCAN+rVV10 relaxation of a bulk metal in the DFT code (2 atoms): 18 s on 8 vCPUs (AMD EPYC).", "r²SCAN+rVV10 relaxation of a clean slab (108 atoms): 120 s on one H100.", "search for sites and paths on the learned potential PET-MAD-S v1.6.0 (109 atoms): 235 s on 8 vCPUs (AMD EPYC).", "r²SCAN+rVV10 single points that steer the search in the DFT code, 3 runs (109 atoms): 26 to 28 s each on one H100.", "search for sites and paths on the learned potential PET-MAD-S v1.6.0, corrected to the DFT points so far, 3 runs (109 atoms): 155 to 473 s each on 8 vCPUs (AMD EPYC, Intel Xeon).", "r²SCAN+rVV10 points that settle a minimum, and its search for lower states, in the DFT code, 4 runs (109 atoms): 106 to 234 s each on one H100.", "r²SCAN+rVV10 points that settle a saddle, and its search for lower states, in the DFT code, 3 runs (109 atoms): 106 to 205 s each on one H100.", "r²SCAN+rVV10 single point of a clean slab, with the search for lower states, in the DFT code (108 atoms): 113 s on one H100.", "r²SCAN+rVV10 states of a free atom in the DFT code (1 atoms): 38 s on 8 vCPUs (AMD EPYC).", "r²SCAN+rVV10 single points for the adatom's vibrations in the DFT code, 6 runs (109 atoms): 38 to 86 s each on one H100.", "PBEsol relaxation of a bulk metal in the DFT code (2 atoms): 9 s on 8 vCPUs (AMD EPYC).", "PBEsol relaxation of a clean slab, 2 runs (108 atoms): 11 to 28 s each on one H100.", "PBEsol single point of a clean slab, with the search for lower states, in the DFT code (108 atoms): 26 s on one H100.", "PBEsol states of a free atom in the DFT code (1 atoms): 9 s on 8 vCPUs (AMD EPYC).", "PBEsol points that settle a minimum, and its search for lower states, in the DFT code, 3 runs (109 atoms): 34 to 38 s each on one H100.", "PBEsol points that settle a saddle, and its search for lower states, in the DFT code, 3 runs (109 atoms): 39 to 48 s each on one H100.", "RPBE relaxation of a bulk metal in the DFT code (2 atoms): 9 s on 8 vCPUs (AMD EPYC).", "RPBE relaxation of a clean slab, 2 runs (108 atoms): 13 to 44 s each on one H100.", "RPBE single point of a clean slab, with the search for lower states, in the DFT code (108 atoms): 28 s on one H100.", "RPBE states of a free atom in the DFT code (1 atoms): 10 s on 8 vCPUs (AMD EPYC).", "RPBE points that settle a minimum, and its search for lower states, in the DFT code, 3 runs (109 atoms): 38 to 43 s each on one H100.", "RPBE points that settle a saddle, and its search for lower states, in the DFT code, 3 runs (109 atoms): 45 to 49 s each on one H100."]}